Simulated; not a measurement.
{"formula": "LiGeBr3", "space_group": "R3c", "property": "relaxed structure and formation energy", "method": {"name": "r²SCAN+rVV10", "program": "dft", "known_error": "On compounds with a large volume per atom in our tests, it missed measured formation enthalpies by 0.06 eV per atom and volumes by 1.7% on average. Its competing phases and elements may have used any of our builds. Put on one zero, their energies agreed within 0.13 meV per atom in nine of ten, but about one magnetic run in fifty ended in another state."}, "notes": ["A learned potential took the relaxation's first steps, and DFT finished it. No distortion of lower symmetry was looked for, except any that an order of spins or orbitals brings, so the crystal may be unstable against one.", "The hull is built from a list of measured and predicted phases of these elements, in the same method. Most of those were relaxed by a learned potential and then loosely by DFT, which in a few left the potential's cell as it was.", "The formation energy is relative to bcc Li, diamond Ge and solid Br₂.", "The gap of a halide in r²SCAN+rVV10 is typically 25 to 35% too narrow, by our tests."], "values": {"formation_energy_eV_per_atom": -1.016, "energy_above_hull_meV_per_atom": 17, "cohesive_energy_eV_per_atom": 3.04, "band_gap_eV": 3.0, "gap_is_direct": false, "least_direct_gap_eV": 3.04, "density_g_per_cm3": 3.84, "volume_Å3_per_atom": 27.58, "magnetic_order": "none", "dimensions_of_bonding": 3, "is_polar": true, "nearest_neighbours_Å": {"Ge–Br": 2.57, "Li–Br": 2.64}, "neighbours": {"Li": "6 Br (3 at 2.64 and 3 at 2.83 Å) [LiBr₆ octahedron, angles 80 to 96°]", "Ge": "6 Br (3 at 2.57 and 3 at 3.21 Å) [GeBr₃ trigonal pyramid]", "Br": "2 Ge at 2.57 and 3.21 Å and 2 Li at 2.64 and 2.83 Å"}, "shortest_distances_of_other_pairs_Å": {"Li–Ge": 3.36}, "lowest_mixture_of_other_formulas": [{"formula": "GeBr2", "space_group": "P2_1/c", "share_of_atoms": 0.6, "formation_energy_eV_per_atom": -0.563, "structure_is_from": "the Materials Project"}, {"formula": "LiBr", "space_group": "Fm-3m", "share_of_atoms": 0.4, "formation_energy_eV_per_atom": -1.736, "structure_is_from": "the Materials Project"}], "energy_above_that_mixture_meV_per_atom": 17}, "structure": {"cell": {"a": 6.995, "c": 19.522}, "sites": [["Li", "6a", 0, 0, 0], ["Ge", "6a", 0, 0, 0.1722], ["Br", "18b", 0.0131, 0.3882, 0.2633]], "relaxed_in": "r²SCAN+rVV10", "before_relaxation": {"source": "a calculated one, made by putting other elements into a structure from the Materials Project or the Crystallography Open Database and relaxing it with the learned potential PET-OMat", "space_group": "R3c", "cell": {"a": 7.223, "c": 19.98}, "sites": [["Li", "6a", 0, 0, 0], ["Ge", "6a", 0, 0, 0.1711], ["Br", "18b", 0.0172, 0.4005, 0.2642]]}}, "notes_on_the_results": {"notes": ["Through its 6 Br, Li shares a face with 1 Ge, edges with 3 Ge, and corners with 6 Li (Li–Br–Li 143°) and 3 Ge. Through its 6 Br, Ge shares a face with 1 Li, edges with 3 Li, and corners with 3 Li and 6 Ge (Ge–Br–Ge 127°).", "Another structure of this formula, one built by analogy with a form of RbGeBr₃, in space group Pna2_1, lies 8 meV per atom below the crystal. That structure has a formation energy of −1.023 eV per atom and 25.6 Å³ per atom, and is listed with 20 atoms in its primitive cell. On its own mesh of k-points, that structure's gap is 3.1 eV in r²SCAN+rVV10.", "The relaxed crystal is itself among the listed phases, one from Alexandria.", "No moments survive from a start with parallel spins.", "The band gap is indirect, from Γ to a point near k = (0, 0.33, 0.5). The least direct gap lies at Γ. Here k is in the reciprocal axes of the conventional cell."]}, "run_times": {"relaxation_and_ground_state": ["r²SCAN+rVV10 single point, 2 runs (10 atoms): 8 s (50 k-points, spin-polarised) and 9 s (162 k-points) on 4 vCPUs.", "r²SCAN+rVV10 relaxation (10 atoms, 50 k-points, 7 steps): 12 s on 4 vCPUs (AMD EPYC).", "r²SCAN+rVV10 single point with band energies, 2 runs (10 atoms, 50 k-points): 12 s (bands at 8 k-points) and 24 s (bands at 33 k-points) on 4 vCPUs (Intel Xeon).", "Together these used 4.3 vCPU-minutes."]}}